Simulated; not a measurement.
{"formula": "Ti10Sn3Bi3", "space_group": "P-62m", "property": "plasma frequency and Fermi velocity", "method": {"name": "r²SCAN", "program": "The DFT code and BoltzTraP2 26.3.1", "known_error": "In our tests on 28 metals, its plasma frequencies missed the measured ones by 13% in the median and were mostly too high, most of all in the magnets Fe and FeSn, at 1.7 and 2.6 times the measured."}, "notes": ["BoltzTraP2 interpolated the bands from 70 irreducible k-points. The sums over the Fermi surface are at 300 K, without spin–orbit coupling. The plasma frequency is Drude's, unscreened. All electrons are taken to have one mean free path λ, which isn't calculated. Correlations that make electrons heavier are left out.", "These are the figures of the magnetic order that is given, and can change much with that order."], "caution": "The crystal's structure or ground state is in some doubt; see the notes after the results.", "structure": {"cell": {"a": 8.146, "c": 5.475}, "sites": [["Ti", "3f", 0.2602, 0, 0], ["Ti", "3g", 0.7846, 0, 0.5], ["Ti", "4h", "1/3", "2/3", 0.2403], ["Sn", "3f", 0.6212, 0, 0], ["Bi", "3g", 0.4014, 0, 0.5]], "relaxed_in": "r²SCAN", "starting_structure": "a calculated one from the Alexandria database"}, "values": {"plasma_frequency_eV": 1.86, "rms_fermi_velocity_1e5_m_per_s": 2.09, "resistivity_times_mean_free_path_1e-16_ohm_m2": 32.3, "lowest_plasma_frequency_eV": 1.41, "highest_plasma_frequency_eV": 2.53, "resistivity_times_mean_free_path_along_best_axis_1e-16_ohm_m2": 18.3, "resistivity_times_mean_free_path_along_worst_axis_1e-16_ohm_m2": 52.1, "spin_polarisation_of_current_percent": -3}, "ground_state": {"method": "r²SCAN", "program": "dft", "energy_above_hull_meV_per_atom": 53, "magnetic_order": "ferromagnetic", "kind_of_order_is_decided_in_this_method": false}, "notes_on_the_results": {"notes": ["The plasma frequency is 1.41 eV in the ab plane and 2.53 along c, with a root mean square of 1.86.", "The resistivity times λ is 52.1 × 10⁻¹⁶ Ω m² in the ab plane and 18.3 along c, with a harmonic mean of 32.3.", "The mean plasma frequency is 1.29 eV for the majority spin and 1.33 eV for the minority spin, which add in squares. In these sums the two spins have 0.32 and 0.28 states per eV and atom, with root-mean-square velocities of 2.00 and 2.20 × 10⁵ m/s. With one relaxation time, the current's spin polarisation is 3%, in favour of the minority spin.", "The remaining notes are on the crystal's structure and ground state.", "The magnetic order is undecided, since the lowest states are too close to rank with confidence. DFT often gives a metal weak moments that the real one lacks, so this one's may not be real."]}, "run_times": {"this_property": ["r²SCAN single point with band energies, 3 runs (16 atoms, 360 k-points, spin-polarised): from 77 s (bands at 35 k-points) to 2.3 min (bands at 320 k-points) on 16 vCPUs, summing to 5.1 min.", "BoltzTraP2, band interpolation and Boltzmann transport, 2 runs (16 atoms): 4 s (20 bands, 35 irreducible k-points) and 5 s (23 bands, 70 irreducible k-points) on 4 vCPUs (Intel Xeon).", "Together these used 82 vCPU-minutes."]}}